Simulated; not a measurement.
{"material": "amorphous Ti₈₈Sc₁₂ oxide", "nominal_atomic_percent": {"O": 65.99, "Sc": 4.08, "Ti": 29.93}, "how_its_cells_were_made": "The learned potential PET-MAD-S 1.6 cooled 6 melts of about 100 atoms (starting temperature 2800 to 3200 K) at 62 to 71 K/ps, with its pressure corrected to DFT's, to 45% of their starting temperature, and then to 300 K in a few ps. VASP, in r²SCAN+rVV10 without spin, then relaxed each glass's atoms and volume at 0 K. Springs kept the hot anions from pairing. So fast a quench leaves more disorder than a real glass has, and the composition may really crystallise or unmix.", "cell": "Number 5 of 6. One cell's values scatter about the glass's.", "atoms_in_the_cell": {"O": 66, "Sc": 4, "Ti": 30}, "structure": {"method": "A learned potential's quench, last relaxed in r²SCAN+rVV10 by our DFT code.", "cubic_cell_side_angstrom": 10.321, "positions_angstrom": {"O": [[0.31, 9.22, 6.57], [9.02, 0.45, 1.03], [6.32, 8.84, 4.49], [7.84, 9.69, 6.66], [0.41, 4.68, 8.74], [4.47, 2.03, 7.78], [4.96, 8.92, 6.85], [9.49, 5.1, 3.64], [2.1, 1.77, 4.66], [3.94, 5.4, 3.79], [8.04, 4.1, 8.58], [3.91, 8.94, 0.53], [7.53, 1.58, 9.3], [1.44, 0.21, 9.74], [9.33, 1.13, 6.0], [0.19, 5.43, 0.94], [8.14, 6.23, 10.05], [2.79, 8.51, 5.32], [1.12, 3.67, 3.27], [5.67, 10.13, 9.53], [9.21, 5.58, 6.06], [9.02, 7.87, 4.97], [2.64, 9.66, 7.84], [3.69, 1.47, 0.27], [5.55, 3.57, 9.9], [4.46, 3.4, 5.52], [5.78, 4.61, 7.47], [2.36, 6.6, 0.29], [9.58, 8.17, 2.17], [2.03, 2.84, 9.16], [9.29, 9.87, 8.82], [0.57, 9.96, 4.15], [3.36, 0.27, 2.76], [9.14, 7.29, 7.82], [5.53, 4.6, 1.97], [6.82, 4.57, 4.4], [9.88, 1.96, 8.43], [3.26, 5.01, 8.57], [5.54, 6.81, 0.7], [7.37, 6.59, 2.82], [10.07, 3.02, 0.5], [1.08, 1.18, 1.8], [8.82, 2.46, 3.08], [4.07, 2.76, 2.85], [1.81, 1.51, 7.14], [6.86, 1.91, 6.9], [6.23, 1.97, 4.28], [4.29, 0.39, 5.2], [1.92, 6.68, 2.78], [0.12, 7.97, 9.93], [4.16, 7.9, 3.17], [6.82, 7.79, 8.43], [4.21, 7.41, 8.75], [6.42, 1.93, 1.43], [7.39, 8.79, 0.47], [3.75, 6.36, 6.17], [8.48, 10.23, 3.53], [2.07, 4.17, 6.37], [1.19, 6.32, 5.21], [3.14, 4.23, 0.92], [6.83, 6.63, 5.97], [10.11, 3.33, 6.03], [6.13, 10.03, 2.33], [1.44, 9.01, 1.63], [1.49, 7.43, 7.69], [8.17, 4.31, 1.27]], "Sc": [[3.81, 6.16, 1.72], [2.05, 0.05, 5.68], [7.5, 5.91, 7.72], [7.57, 8.58, 2.7]], "Ti": [[10.25, 7.21, 6.33], [3.39, 7.97, 7.28], [0.9, 3.13, 7.48], [3.85, 4.71, 6.92], [4.77, 9.56, 3.6], [0.78, 7.18, 1.41], [8.61, 8.09, 9.48], [5.19, 1.75, 5.97], [2.29, 2.1, 3.04], [6.93, 5.66, 1.32], [0.86, 9.04, 8.45], [8.0, 5.9, 4.61], [7.3, 1.43, 3.01], [2.93, 1.37, 8.64], [9.76, 3.77, 2.33], [10.31, 9.96, 2.41], [0.54, 4.53, 4.97], [6.43, 3.13, 8.4], [6.53, 8.43, 6.32], [5.13, 4.04, 3.85], [9.29, 9.83, 5.24], [4.6, 2.95, 0.98], [2.03, 4.94, 9.89], [8.41, 0.94, 7.57], [2.89, 6.95, 4.4], [9.28, 4.6, 9.95], [5.42, 8.26, 9.78], [10.19, 1.28, 10.16], [2.8, 10.16, 1.04], [6.93, 0.43, 0.28]]}}, "density": {"method": "The volume that VASP's r²SCAN+rVV10 gave after the learned potential's quench.", "known_error": "It was 4% from the measured density (root mean square) in 45 oxide glasses and dense films.", "g_per_cm3": 4.04}, "thermal_conductivity": {"method": "Calculated by the harmonic theory of Allen and Feldman, in r²SCAN+rVV10 without spin, by our plane-wave PAW DFT code. That relaxed the cell's atoms again at its volume, to 0.003 eV/Å, and found its force constants by perturbation theory, at 500 eV and Γ. They were interpolated to 4×4×4 wavevectors, with the long-ranged forces of the Born charges. A mode's diffusivity sums its couplings to the others by the heat flux, and we gave that sum's delta function a Gaussian's standard deviation of 1.2 meV, which is four spacings of the lower half of the modes. The modes have Bose–Einstein statistics, and the structure is frozen at every temperature. Anharmonicity, the long free paths of sound waves, any electrons' heat and a film's interfaces are left out.", "known_error": "It usually reads low, and it failed its check on films. For about 55 bulk oxide glasses at room temperature, it gave a median 0.8 of the measured value, and 0.65 to 1.1 for eight in ten. About a quarter of those were measured as diffusivities, which we multiplied by our own heat capacities. For 19 oxide and nitride films the median was 0.8 too, but that range was 0.5 to 1.6, and it predicted the changes between one laboratory's films no better than assuming none. In–Zn and In–Ga–Zn oxides read 0.45 to 0.75, and no oxide of Hf or Zr could be checked. Other temperatures are nearly unchecked, and the cold values can be much lower still, as Si₃N₄'s was at 100 K.", "at_300_k_w_per_m_k": 1.32, "along_x_y_and_z_at_300_k_w_per_m_k": [1.3, 1.27, 1.4], "by_temperature_w_per_m_k": {"100 K": 0.577, "150 K": 0.866, "200 K": 1.07, "250 K": 1.22, "300 K": 1.32, "400 K": 1.45, "500 K": 1.52, "600 K": 1.56}}, "dielectric_response": {"method": "Perturbation theory in r²SCAN+rVV10 by our DFT code, on a shifted 2×2×2 mesh, with the ions' part from the harmonic modes at Γ. One soft mode can dominate that part in a cell.", "known_error": "These weren't themselves checked against measurements. In 356 oxide cells both constants were a median 2% above those of a method in VASP, whose static constant erred by about 25% against measured oxides. That one was 1.6 to 1.8 times too high for five of nine films with much La or Zr, and only 0.4 to 0.6 of the four highest measured constants, those of Nb₂O₅, SrTa₂O₆, LaLuO₃ and a bismuth borate.", "electronic_dielectric_constant": 5.73, "static_dielectric_constant": 36.6, "mean_born_charges_e": {"O": -2.72, "Sc": 4.1, "Ti": 5.43}}, "run_times": ["r²SCAN+rVV10 relaxation, perturbation theory with a field and Allen–Feldman sums in our DFT code (100 atoms): 457 s on 16 vCPUs (AMD EPYC)."]}